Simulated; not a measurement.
{"step": "H in a bond of the channel → H on the interface's N, in a cell of charge +1", "site": "one of the stack's own N atoms", "place": "2.3 Å into the amorphous Si₃N₄ from interface 2, Si(001) under Si₃N₄", "stack": "Si₃N₄ on Si(001)", "series": ["a proton that crosses the interface in a stack of Si₃N₄ on Si(001)"], "model": "The clean cell has 253 atoms and is 11.5 × 11.5 Å in the plane. It repeats 19 Å of Si and 10 Å of amorphous Si₃N₄, with no vacuum. In the plane the Si has r²SCAN's lattice constant (a = 5.444 Å). The film is one small network of about 2.9 g/cm³, which stands in for the glass. 12% of its atoms are H, which its band edges and permittivity leave out. The channel's atoms with one, two and three bonds to N number 1, 6 and 2 at interface 1, and 2, 5 and 3 at interface 2. The cell has one twofold N atom and one fourfold N atom. The cell is one of 48 networks that were annealed by switching bonds under a model of springs, with 18 H atoms on chosen sorts of site. The learned potential PET-MAD relaxed the lowest, and r²SCAN chose among eight for a low energy, a clean gap, a small field in the channel and a usual density. The cell was aged until 47 anneals and pushes with PET-MAD proposed nothing that r²SCAN put 0.01 eV lower. r²SCAN then relaxed its atoms and its period. A real interface has many local structures, and this is only one.", "method": "Plane-wave PAW DFT in our DFT code, with waves that fade out about a cutoff of 510 eV and end at 561, the one k-point (¼, ¼, ¼) and 0.01 eV of Gaussian smearing. A model of springs sketched routes for this step, with its possible partners and the sides from which they meet. PET-MAD and another learned potential followed those, and proposed 2 routes. The meta-GGA r²SCAN took a single point at each one's top, and relaxed the ends of each, with all atoms free in a fixed lattice. It ran a climbing-image nudged elastic band of five inner images on 1 of them. The screened hybrid HSE06 then relaxed that route's ends and band again. The values in the double range-separated hybrid HISS are single points on HSE06's structures. A charge's periodic images are removed by this study's own solution of Komsa and Pasquarello's model for layered dielectrics. A band edge is the bulk's in the same functional, lined up by the potential in its layer. Every functional's start, top and end were solved with a search for lower electronic states. This is one step at one site of one model, and another mechanism can be lower. The energies have no vibrations, tunnelling or temperature.", "known_errors": "Against 10 measured activation energies of H₂'s reaction with dangling bonds and of the H's loss, with zero-point terms, HSE06 was 0.35 eV off on average (16% of their size). That missed our marks, but beat predicting no change between like cases. The others' mean misses were: HISS 0.36 eV (17%), r²SCAN 0.39 eV (18%). At the Si and Ge of a channel, its barriers counted from H₂ in the gas were on average 0.33 eV too low (21%), and its energies to free an H atom 0.48 eV too high (18%). Some of the measured barriers count from H₂ dissolved in the oxide, which could move that first error by 0.1 eV (6%) either way. Those are all in Si, SiGe, SiC or SiO₂, and no other material's, passivant's or step's energy was checked. In 162 cases drawn at random, a wider search from another seed found a top over 0.1 eV lower in r²SCAN for 11, by up to 1.05 eV (65% of its barrier). In 124 cases, VASP's r²SCAN barrier on the same structures differed by 0.01 eV on average (0.9%).", "conventions": "The reaction energy is the end's less the start's. Each is this route's own local minimum, with the reactants or the products side by side, and their lowest form can lie well under it. Atoms keep their numbers in the clean stack, but for added ones and the site's own H, which follow those, and z runs across the layers. Each near atom is given in one periodic image, so a bond may cross the cell's edge. An IAO charge is an atom's charge in our DFT code's intrinsic atomic orbitals. This thin cell's gap is wider than the bulk's, so it can hold a carrier on atoms that it would leave in a thick layer.", "bonds_in_HSE06": {"broken": ["Si9–H254", "Si160–H254"], "formed": ["Si9–Si160", "N213–H254"]}, "barrier_eV": {"HSE06": 2.22, "HISS": 2.54, "r²SCAN": 2.16}, "reverse_barrier_eV": {"HSE06": 2.01, "HISS": 2.24, "r²SCAN": 1.85}, "reaction_energy_eV": {"HSE06": 0.21, "HISS": 0.3, "r²SCAN": 0.31}, "agreement_of_the_functionals": {"spread_of_the_barrier": "0.38 eV, or 17% of HSE06's barrier", "all_give_the_reaction_energy_one_sign": true}, "paths": {"HSE06": {"distance_along_it_angstrom": [0.0, 0.69, 1.45, 2.11, 2.64, 3.17, 3.62], "uncorrected_energy_eV": [0.0, 0.16, 0.99, 2.21, 0.88, 0.29, 0.2], "lengths_angstrom": {"Si9–Si160": [3.3, 3.22, 2.96, 2.73, 2.6, 2.49, 2.46], "Si9–H254": [1.8, 1.8, 1.97, 2.26, 2.62, 2.95, 3.11], "Si160–H254": [1.52, 1.52, 1.56, 1.88, 2.32, 2.57, 2.67], "N213–H254": [3.67, 3.11, 2.36, 1.6, 1.07, 1.04, 1.04]}}, "r²SCAN": {"distance_along_it_angstrom": [0.0, 0.46, 1.06, 1.6, 2.13, 2.84, 3.53], "uncorrected_energy_eV": [0.0, 0.06, 0.43, 1.26, 2.15, 0.59, 0.29], "lengths_angstrom": {"Si9–Si160": [3.29, 3.26, 3.11, 2.89, 2.72, 2.55, 2.46], "Si9–H254": [1.78, 1.79, 1.85, 2.03, 2.29, 2.81, 3.11], "Si160–H254": [1.52, 1.52, 1.53, 1.59, 1.88, 2.46, 2.67], "N213–H254": [3.66, 3.3, 2.76, 2.22, 1.6, 1.04, 1.05]}}}, "hydrogen's_vibrations_in_r²SCAN": {"moving_atoms_with_all_others_held": ["H254"], "harmonic_modes_per_cm": {"start": [631, 785, 1987], "top": ["1397i", 919, 1030], "end": [1030, 1196, 2909]}, "zero_point_energy_to_add_eV": {"barrier": {"H": -0.09, "D": -0.064}, "reverse_barrier": {"H": -0.198, "D": -0.14}, "reaction_energy": {"H": 0.107, "D": 0.076}}}, "rates": {"about": "Estimates as (kT/h) exp(−barrier/kT), with any zero-point term above, and with no entropy or tunnelling. They are for atoms that already lie as at that end, so the supply of a reactant isn't in them. A barrier under 0.15 eV has none, nor has a path with no top between its ends, or an end that is held or that lies over a dip. The isotope ratio is from the harmonic partition functions of the modes above. An error of 0.1 eV is a factor of 18 at 125 °C, and of 6 at 400 °C.", "forward at 125 °C": {"log10_per_second": {"HSE06": -14.0, "HISS": -18.1, "r²SCAN": -13.3}, "spread_in_decades": 4.8, "rate_over_that_with_D_for_every_moving_H": 2.4}, "forward at 400 °C": {"log10_per_second": {"HSE06": -2.8, "HISS": -5.2, "r²SCAN": -2.4}, "spread_in_decades": 2.8, "rate_over_that_with_D_for_every_moving_H": 1.8}, "reverse at 125 °C": {"log10_per_second": {"HSE06": -10.0, "HISS": -12.9, "r²SCAN": -8.0}, "spread_in_decades": 4.9, "rate_over_that_with_D_for_every_moving_H": 5.2}, "reverse at 400 °C": {"log10_per_second": {"HSE06": -0.4, "HISS": -2.1, "r²SCAN": 0.8}, "spread_in_decades": 2.9, "rate_over_that_with_D_for_every_moving_H": 2.6}}, "electrons_in_HSE06": {"gap of Si, eV": 1.13, "start": {"iao_charges": {"H254": -0.21, "Si9": 0.7, "Si160": 1.37, "N213": -1.11}}, "top": {"iao_charges": {"H254": 0.17, "Si9": 0.55, "Si160": 1.12, "N213": -0.98}, "localised orbitals over the valence edge of Si": [{"eV": 1.04, "spin": "both", "filling": 0.0, "largest_shares": {"H254": 0.15, "Si9": 0.15, "Si160": 0.07, "N213": 0.06}}]}, "end": {"iao_charges": {"H254": 0.32, "Si9": 0.46, "Si160": 1.08, "N213": -0.94}}}, "ends_in_HSE06": {"start": [{"atom": "H254", "bonds_angstrom": {"Si160": 1.517, "Si9": 1.8}, "bond_angles_degrees": [169.5]}, {"atom": "Si9", "bonds_angstrom": {"N247": 1.636, "H254": 1.8, "Si18": 2.323, "Si16": 2.45}, "bond_angles_degrees": [77.6, 98.0, 110.4, 114.0, 114.5, 132.2]}, {"atom": "Si160", "bonds_angstrom": {"H254": 1.517, "N217": 1.676, "N205": 1.735, "N243": 1.804}, "bond_angles_degrees": [87.4, 98.5, 105.9, 110.1, 116.9, 139.1]}, {"atom": "N213", "bonds_angstrom": {"Si194": 1.689, "Si175": 1.757, "Si185": 1.793}, "bond_angles_degrees": [113.0, 113.3, 130.8]}], "end": [{"atom": "H254", "bonds_angstrom": {"N213": 1.043}}, {"atom": "Si9", "bonds_angstrom": {"N247": 1.684, "Si18": 2.39, "Si16": 2.446, "Si160": 2.461}, "bond_angles_degrees": [86.8, 101.8, 104.2, 109.3, 127.2, 129.7]}, {"atom": "Si160", "bonds_angstrom": {"N217": 1.746, "N205": 1.776, "N243": 1.872, "Si9": 2.461}, "bond_angles_degrees": [83.1, 105.4, 109.5, 110.6, 118.0, 128.1]}, {"atom": "N213", "bonds_angstrom": {"H254": 1.043, "Si194": 1.775, "Si175": 1.863, "Si185": 1.933}, "bond_angles_degrees": [97.2, 98.7, 101.9, 110.6, 113.1, 128.8]}]}, "near_atoms_in_HSE06_angstrom": {"start": {"H254": [1.02, 0.41, 1.42], "N213": [-1.38, -0.53, -1.19], "Si160": [2.0, -0.48, 0.68], "N217": [1.73, -0.72, -0.96], "Si9": [-0.36, 1.23, 2.22], "N247": [-1.25, 1.53, 0.89], "Si185": [-2.23, 0.54, -0.03], "Si194": [-1.39, -2.15, -0.72], "N243": [1.43, -2.17, 0.94], "N214": [-1.35, -2.38, 0.99], "Si187": [1.44, -2.39, -0.86], "Si175": [-0.98, -0.29, -2.88], "Si155": [2.15, 0.15, -2.32], "N139": [0.68, 0.15, -3.25], "N252": [-0.12, -2.98, -1.53], "N205": [3.44, 0.47, 0.91], "N223": [-3.1, -0.34, 1.22], "H124": [0.03, 3.44, 0.58], "Si16": [-0.08, -0.77, 3.6], "N251": [-1.99, 1.11, -3.19], "N203": [-3.64, 1.16, -0.88], "N199": [-3.22, -2.54, -0.78], "N233": [-1.24, -1.83, -3.83], "Si18": [0.23, 3.13, 3.42]}, "top, those over 0.1 Å from the start": {"H254": [0.0, 0.0, 0.0], "N213": [-1.17, -0.44, -1.0], "Si160": [1.73, -0.36, 0.64], "N217": [1.83, -0.77, -1.0], "Si9": [-0.15, 1.13, 1.95], "N247": [-1.39, 1.62, 0.96], "Si185": [-2.31, 0.6, 0.05], "N205": [3.22, 0.55, 0.99], "Si18": [0.29, 3.03, 3.32]}, "end, those over 0.1 Å from the start": {"H254": [-0.31, -0.29, -0.86], "N213": [-1.28, -0.53, -1.18], "Si160": [1.79, -0.3, 0.79], "N217": [1.57, -0.63, -0.91], "Si9": [0.06, 1.03, 1.93], "N247": [-1.13, 1.46, 0.83], "Si175": [-0.99, -0.3, -3.0], "Si18": [0.29, 2.96, 3.32]}}, "run_times": ["r²SCAN relaxation in our DFT code (253 atoms): 48 s on 16 vCPUs (AMD EPYC).", "r²SCAN single point with a search for lower states in our DFT code, 4 runs (253 to 254 atoms): 81 to 163 s each on 16 vCPUs (AMD EPYC, Intel Xeon).", "sketches of the reaction's routes from a model of springs: 5 s on 2 vCPUs (Intel Xeon).", "searches for saddles and their ends with a learned potential, and not DFT (254 atoms): 8 s on one shared H100.", "r²SCAN single point in our DFT code, 2 runs (254 atoms): 45 to 96 s each on 16 vCPUs (Intel Xeon, Intel Xeon 6975P-C).", "r²SCAN relaxation of a reaction's end in our DFT code, 4 runs (254 atoms): 74 to 189 s each on 16 vCPUs (AMD EPYC, Intel Xeon).", "search of the reaction's routes with the learned potential PET-MAD (254 atoms): 1,064 s on 16 vCPUs (Intel Xeon).", "r²SCAN elastic band in our DFT code (254 atoms): 798 s on 16 vCPUs (AMD EPYC).", "HSE06 relaxation in our DFT code (253 atoms): 280 s on 16 vCPUs (AMD EPYC).", "HSE06 single point with a search for lower states in our DFT code, 4 runs (253 to 254 atoms): 389 to 1,187 s each on 32 vCPUs (AMD EPYC, AMD EPYC 9755, Intel Xeon).", "HSE06 relaxation of a reaction's end in our DFT code, 2 runs (254 atoms): 626 to 1,059 s each on 16 vCPUs (Intel Xeon).", "HSE06 elastic band in our DFT code (254 atoms): 1,648 s on 32 vCPUs (Intel Xeon).", "HISS single point with a search for lower states in our DFT code, 4 runs (253 to 254 atoms): 376 to 907 s each on 32 vCPUs (AMD EPYC, AMD EPYC 9755).", "r²SCAN displacements of hydrogen in our DFT code, 3 runs (254 atoms): 131 to 277 s each on 16 vCPUs (AMD EPYC 9755, Intel Xeon)."]}